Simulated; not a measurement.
{"formula": "Sc4CoRh2Au", "space_group": "R-3m", "property": "plasma frequency and Fermi velocity", "method": {"name": "r²SCAN", "program": "The DFT code and BoltzTraP2 26.3.1", "known_error": "In our tests on 28 metals, its plasma frequencies missed the measured ones by 13% in the median and were mostly too high, most of all in the magnets Fe and FeSn, at 1.7 and 2.6 times the measured."}, "notes": ["BoltzTraP2 interpolated the bands from 515 irreducible k-points. The sums over the Fermi surface are at 300 K, without spin–orbit coupling. The plasma frequency is Drude's, unscreened. All electrons are taken to have one mean free path λ, which isn't calculated. Correlations that make electrons heavier are left out.", "These are the figures of the magnetic order that is given, and can change much with that order.", "The remaining notes are on the crystal's structure and ground state.", "r²SCAN puts the magnetic metals Cr, Fe and Co too low in energy beside many of their compounds, so one that has been made can seem unstable, most of all where that element is among its competing phases.", "r²SCAN can give a metal moments that are too large, or that the real one lacks, and can choose the wrong order."], "caution": "The crystal's structure or ground state is in some doubt; see the notes after the results.", "structure": {"cell": {"a": 4.597, "c": 22.47}, "sites": [["Sc", "6c", 0, 0, 0.1211], ["Sc", "6c", 0, 0, 0.3715], ["Co", "3a", 0, 0, 0], ["Rh", "6c", 0, 0, 0.2503], ["Au", "3b", 0, 0, 0.5]], "relaxed_in": "r²SCAN", "starting_structure": "a calculated one from the Alexandria database"}, "values": {"plasma_frequency_eV": 2.98, "rms_fermi_velocity_1e5_m_per_s": 3.28, "resistivity_times_mean_free_path_1e-16_ohm_m2": 19.6, "lowest_plasma_frequency_eV": 2.6, "highest_plasma_frequency_eV": 3.15, "resistivity_times_mean_free_path_along_best_axis_1e-16_ohm_m2": 17.5, "resistivity_times_mean_free_path_along_worst_axis_1e-16_ohm_m2": 25.5}, "ground_state": {"method": "r²SCAN", "program": "dft", "energy_above_hull_meV_per_atom": 56, "magnetic_order": "antiferromagnetic", "kind_of_order_is_decided_in_this_method": false}, "notes_on_the_results": {"notes": ["The plasma frequency is 3.15 eV in the ab plane and 2.60 along c, with a root mean square of 2.98. On their own k-mesh, these sums have 0.54 states per eV and atom at the Fermi level.", "The resistivity times λ is 17.5 × 10⁻¹⁶ Ω m² in the ab plane and 25.5 along c, with a harmonic mean of 19.6.", "The remaining notes are on the crystal's structure and ground state.", "The magnetic order is undecided, since the lowest states are too close to rank with confidence."]}, "run_times": {"this_property": ["r²SCAN single point with band energies, 8 runs (16 atoms, 432 k-points, spin-polarised): from 29 s (bands at 42 k-points) to 1.7 min (bands at 320 k-points) on 16 vCPUs (AMD EPYC), summing to 8.6 min.", "BoltzTraP2, band interpolation and Boltzmann transport, 4 runs (16 atoms, 14 bands): from 3 s (42 irreducible k-points) to 5 s (515 irreducible k-points) on 4 vCPUs (Intel Xeon), summing to 15 s.", "Together these used 2.3 vCPU-hours."]}}